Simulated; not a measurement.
{"formula": "Ag5Sn3", "space_group": "Cmcm", "property": "relaxed structure and formation energy", "method": {"name": "r²SCAN", "program": "dft", "known_error": "On alloys and other crystals with few anions or none in our tests, it missed measured formation enthalpies by 0.05 eV per atom and volumes by 1.5% on average. Its competing phases and elements may have used any of our builds. Put on one zero, their energies agreed within 0.13 meV per atom in nine of ten, but about one magnetic run in fifty ended in another state."}, "notes": ["A learned potential took the relaxation's first steps, and DFT finished it. No distortion of lower symmetry was looked for, except any that an order of spins or orbitals brings, so the crystal may be unstable against one.", "The values with spin–orbit coupling rest on a further run, with no atom moved. All the others leave it out.", "The hull is built from a list of measured and predicted phases of these elements, in the same method. Most of those were relaxed by a learned potential and then loosely by DFT, which in a few left the potential's cell as it was.", "In our tests the cohesive energies of 22 transition metals missed by 0.4 eV per atom on average, and a compound carries its elements' errors in proportion.", "The states at the Fermi level are averaged over about 0.1 eV.", "A label such as Ag1 counts that element's sites, in the structure's order.", "The formation energy is relative to fcc Ag and grey Sn.", "Our list of phases has no other structure of this formula, so none was compared.", "r²SCAN puts grey tin, the reference for Sn, about 0.1 eV per atom too far below white tin, the metal (against the real difference in Mehl et al., arXiv:2010.07168). So a metal's formation energy can be about 0.1 eV too high for each Sn atom, as our fit to measured intermetallics also finds, with a wide scatter. That changes its energy above the hull only where elemental Sn is a competing phase."], "structure": {"cell": {"a": 9.079, "b": 6.989, "c": 10.484}, "sites": [["Ag", "4c", 0, 0.0257, 0.25], ["Ag", "8f", 0, 0.3174, 0.0557], ["Ag", "8g", 0.2254, 0.3181, 0.25], ["Sn", "4c", 0, 0.619, 0.25], ["Sn", "8e", 0.2044, 0, 0]], "relaxed_in": "r²SCAN", "before_relaxation": {"source": "a calculated one from the Alexandria database", "space_group": "Cmcm", "cell": {"a": 9.362, "b": 7.138, "c": 10.142}, "sites": [["Ag", "4c", 0, 0.0051, 0.25], ["Ag", "8f", 0, 0.3065, 0.0465], ["Ag", "8g", 0.2234, 0.2904, 0.25], ["Sn", "4c", 0, 0.6016, 0.25], ["Sn", "8e", 0.2105, 0, 0]]}}, "values": {"formation_energy_eV_per_atom": 0.115, "energy_above_hull_meV_per_atom": 115, "cohesive_energy_eV_per_atom": 2.9, "band_gap_eV": 0.0, "states_at_fermi_level_per_eV_per_atom": 0.37, "unenhanced_sommerfeld_coefficient_mJ_per_K2_per_mol_of_atoms": 0.86, "density_g_per_cm3": 8.94, "volume_Å3_per_atom": 20.79, "magnetic_order": "none", "formation_energy_with_spin_orbit_eV_per_atom": 0.117, "band_gap_with_spin_orbit_eV": 0.0, "states_at_fermi_level_with_spin_orbit_per_eV_per_atom": 0.37, "dimensions_of_bonding": 3, "is_polar": false, "nearest_neighbours_Å": {"Ag–Ag": 2.81, "Ag–Sn": 2.84}, "neighbours": {"Ag1": "5 Sn (1 at 2.84 and 4 at 3.22 Å) and 6 Ag (4 at 2.88 and 2 at 2.89 Å)", "Ag2": "4 Ag (1 at 2.81, 1 at 2.88 and 2 at 2.89 Å) and 6 Sn at 2.93 to 3.24 Å", "Ag3": "6 Sn (4 at 2.86 to 2.98 and 2 at 3.44 Å) and 4 Ag (1 at 2.88 and 3 at 2.89 Å)", "Sn1": "9 Ag at 2.84 to 3.24 Å", "Sn2": "10 Ag at 2.95 to 3.44 Å and 2 Sn at 3.59 Å"}, "lowest_mixture_of_other_formulas": [{"formula": "Ag", "share_of_atoms": 0.625}, {"formula": "Sn", "share_of_atoms": 0.375}], "energy_above_that_mixture_meV_per_atom": 115}, "notes_on_the_results": {"notes": ["The relaxed crystal is itself among the listed phases, one from Alexandria.", "No lower state came from starting with parallel spins."]}, "run_times": {"relaxation_and_ground_state": ["The learned potential PET-MAD, first guess at the structure, which DFT may not use (16 atoms): 16 s on 4 vCPUs (AMD EPYC).", "r²SCAN single point, 5 runs (16 atoms): from 13 s (32 k-points, spin-polarised) to 45 s (288 k-points) on 4 vCPUs, summing to 2.0 min.", "r²SCAN relaxation (16 atoms, 144 k-points, 8 steps): 4 s on one H100 GPU.", "r²SCAN single point with band energies (16 atoms, 144 k-points, bands at 145 k-points): 25 s on 16 vCPUs (Intel Xeon).", "r²SCAN single point with density of states (16 atoms, 75 k-points, 600-point k-mesh for the density of states): 4 s on one H100 GPU.", "r²SCAN+SOC single point with density of states (16 atoms, 75 k-points, 600-point k-mesh for the density of states): 5 s on one H100 GPU.", "Together these used 16 vCPU-minutes and 13 s of an H100."]}}